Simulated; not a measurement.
{"title": "Diffusion of Cd through NiAl, by Al vacancies", "series": ["Cd in intermetallic compounds, on a host atom's site", "Guests in NiAl, on the Al site"], "method": "Plane-wave PAW DFT in our DFT code, in a neutral periodic cell of the ideal crystal, of fixed size, at 0 K, with no zero-point energy or spin–orbit coupling. The learned potential PET-OMat-S 1.0 proposed starting structures, and gives none of the values. r²SCAN relaxed them with quicker settings: a 2×2×2 k-mesh, a smearing of 0.2 eV, coarser grids, larger cores for a host's late metals, and plane waves that fade out around 390 eV. r²SCAN's energies are single points at those structures, on a 6×6×6 mesh (interpolated from a coarser one) with that cutoff at 510 eV and a search for lower electronic and magnetic states, and are extrapolated from a smearing of 0.1 eV to none. PBEsol, RPBE and optB86b-vdW gave single points on the coarse mesh, with spin only where r²SCAN has moments and with those structures stretched to each one's own lattice, and take r²SCAN's correction for the mesh.", "search": "The potential found 10 forms and tried 55 paths between them. r²SCAN then made 16 relaxations, screened the saddles that could matter by single points, and made 3 climbing-image elastic bands, from bent starts. No saddle's vibrations were calculated. The search allows one vacancy, within 5.2 Å of the guest, and at most one host atom on a wrong site, so it leaves out clusters of vacancies. This is diffusion through the perfect lattice, while in a real film grain boundaries are often much faster.", "definitions": "The migration barrier is the highest saddle of the lowest path found on which the guest can travel without end, over the defect's lowest form. The pair has to travel as a whole, so the vacancy must also get round the guest, or leave it and come back. A binding energy is positive where the two attract. The activation energies are the highest saddle over the lone guest on its site, with and without the cost of making the vacancy, and hold at low temperature while few guests are paired. But where a vacancy costs less than the binding energy, most guests on these sites are paired in equilibrium, so the one with equilibrium vacancies counts from the pair, and equals the migration barrier. Clusters aren't allowed for. A guest that prefers another sort of site has to pay that difference too. A removed host atom goes to a reservoir at either of two limits. Each is where the host meets that pure element (face-centred cubic Ni; face-centred cubic Al) or, if that comes first, where the other element's vacancies cost nothing. Each method has its own limits, which are named as in r²SCAN. These are outer bounds, which ignore antisites, the host's other compounds and any that the guest would form. A relaxation volume is by how much the defect would swell a free crystal, and directions are on the conventional cell's three axes.", "known_errors": "Against measurements, the main method's activation energies with equilibrium vacancies, taken at a pure element's chemical potential or midway between the two and not at these records' narrower limits, were 51% off on average (2.25 eV, and at worst 101% too high, for Mo in MoSi₂) for 10 cases in TiC, ZrC, NbC, NiAl, MoSi₂, TiSi₂, CoSi₂ and TiN, and 9 were too high. That misses our mark for the values. The other functionals erred alike. The cell's size and the search's limits explain a part. The rest, which wasn't tested, is probably that real samples are off stoichiometry, and diffuse by clusters of defects or along boundaries. So diffusion in a real film may be many decades faster. The barrier wasn't checked apart from the other terms. In tests, a final mesh 1.6 times as dense moved 9 barriers by 0.01 eV on average (0.4% of their size, and 0.03 eV at most), and 21 vacancies' formation energies by 0.03 eV on average (1.4% of their size, and 0.13 eV at most). Cells of twice the size moved 14 barriers by 0.09 eV on average (3.0% of their size, and 0.39 eV at most), and 12 vacancies' formation energies by 0.07 eV on average (2.3% of their size, and 0.29 eV at most). VASP in our DFT code's place moved 7 barriers by 0.01 eV on average (0.3% of their size, and 0.02 eV at most), and 4 vacancies' formation energies by 0.01 eV on average (0.3% of their size, and 0.02 eV at most). The search can miss a lower path or form. Of 53 routes that a test searched again, twice as hard and with other potentials, 4 ended with a saddle or a resting form over 0.1 eV lower, and 2 with one that much higher, by up to 23% of the barrier. Binding energies are less sure in proportion. The denser mesh moved 7 of them by 0.03 eV on average (9% of their size, and 0.06 eV at most), and the larger cells moved 10 by 0.04 eV (10%, and 0.14 eV at most).", "doubts": ["Some of these results are doubtful; see the notes after them."], "host": {"name": "NiAl", "structure": "CsCl type", "space_group": "Pm-3m (221)", "r²SCAN lattice constants, Å": [2.864, 2.864, 2.864], "r²SCAN bulk modulus, GPa": 176, "supercell": "108 sites, at least 12.15 Å from their images", "formation energy, eV per atom": {"r²SCAN": -0.67, "PBEsol": -0.67, "RPBE": -0.64, "optB86b-vdW": -0.66}, "r²SCAN mean Bader charges, e": {"Ni": -1.94, "Al": 1.94}, "r²SCAN chemical potentials, in eV from the pure elements'": {"Ni-rich": {"Ni": 0.0, "Al": -1.35}, "Al-rich (where Ni vacancies cost nothing)": {"Ni": -1.06, "Al": -0.29}}}, "values": {"migration barrier, eV": {"r²SCAN": 2.24, "PBEsol": 2.16, "RPBE": 1.89, "optB86b-vdW": 1.96}, "vacancy's formation energy, eV": {"against pure Al": {"r²SCAN": 2.3, "PBEsol": 2.22, "RPBE": 2.09, "optB86b-vdW": 2.13}, "Ni-rich": {"r²SCAN": 0.96, "PBEsol": 0.88, "RPBE": 0.81, "optB86b-vdW": 0.82}, "Al-rich (where Ni vacancies cost nothing)": {"r²SCAN": 2.01, "PBEsol": 2.0, "RPBE": 1.86, "optB86b-vdW": 1.88}}, "activation energy with equilibrium vacancies, eV": {"Ni-rich": {"r²SCAN": 2.9, "PBEsol": 2.77, "RPBE": 2.43, "optB86b-vdW": 2.52}, "Al-rich (where Ni vacancies cost nothing)": {"r²SCAN": 3.96, "PBEsol": 3.88, "RPBE": 3.47, "optB86b-vdW": 3.58}}, "the lone vacancy": "It rebuilds itself, which gains 0.47 eV in r²SCAN with the quicker settings. Empty or shared site: Ni. An atom of Ni stands on a site of Al.", "binding energy of the lowest pair, eV": {"r²SCAN": 0.3, "PBEsol": 0.28, "RPBE": 0.28, "optB86b-vdW": 0.26}, "activation energy at a fixed concentration of vacancies, eV": {"r²SCAN": 1.95, "PBEsol": 1.89, "RPBE": 1.61, "optB86b-vdW": 1.7}, "the path's highest hop that moves the guest": {"in which": "the guest moves 2.67 Å", "its top over the lowest pair, eV": {"r²SCAN": 1.82, "PBEsol": 1.85, "RPBE": 1.5, "optB86b-vdW": 1.65}}, "directions": "That barrier is for travel in all three dimensions.", "agreement": "r²SCAN, PBEsol, RPBE and optB86b-vdW put the migration barrier from 1.89 to 2.24 eV, a spread of 16% of r²SCAN's value."}, "rates": {"about": "Each is log₁₀ of a rate in s⁻¹, as ν exp(−E/kT) with that functional's energy. ν is 5.9 THz, the frequency in a sine-shaped well of the limiting hop's r²SCAN height, length and mass. That leaves out the entropy and the number of equivalent hops, which can add two or more decades, and an error of 0.1 eV is 0.75 decades at 400 °C.", "one pair's passages over the highest saddle": {"100 °C": {"r²SCAN": -17.5, "PBEsol": -16.4, "RPBE": -12.8, "optB86b-vdW": -13.7}, "400 °C": {"r²SCAN": -4.0, "PBEsol": -3.4, "RPBE": -1.4, "optB86b-vdW": -1.9}, "800 °C": {"r²SCAN": 2.2, "PBEsol": 2.6, "RPBE": 3.9, "optB86b-vdW": 3.6}}}, "the lowest form, in r²SCAN": {"form": "The guest is on a site of Al, 0.16 Å from its centre. Empty or shared site: Ni (2.3 Å from the guest). An atom of Ni (4.7 Å from the guest) stands on a site of Al.", "guest's nearest atoms' distances, Å": {"Ni": [2.58, 2.58, 2.58, 2.61, 2.61, 2.61, 2.71], "Al": [2.78, 2.78, 2.79, 2.95, 2.95, 2.95]}, "guest's Bader charge, e": -0.07, "guest's Bader volume, Å³": 16.5, "guest's moment, μB": 0.0, "relaxation volume, Å³": -0.9, "atoms around the guest (x y z from it, Å)": "Ni -1.42 1.42 -1.61; Ni 1.61 1.42 1.42; Ni -1.42 -1.61 1.42; Ni 1.57 -1.57 1.39; Ni -1.39 -1.57 -1.56; Ni 1.57 1.39 -1.56; Ni 1.56 -1.56 -1.56; Al 0.10 -0.09 2.78; Al -2.78 -0.09 -0.09; Al 0.10 2.78 -0.09; Al 0.09 -0.09 -2.94; Al 0.09 -2.95 -0.09; Al 2.95 -0.08 -0.09"}, "the highest saddle, in r²SCAN": {"on a hop in which": "an atom of Al moves 2.81 Å", "that atom's nearest atoms' distances, Å": {"Ni": [2.28, 2.28, 2.28, 2.28]}, "guest's nearest atoms' distances, Å": {"Ni": [2.56, 2.56, 2.58, 2.58, 2.62, 2.63, 2.63, 2.63], "Al": [2.82, 2.87, 2.91, 2.92, 2.94, 3.04]}, "guest's Bader charge, e": 0.04, "guest's Bader volume, Å³": 15.3, "guest's moment, μB": 0.0, "relaxation volume, Å³": 6.3, "atoms around the guest (x y z from it, Å)": "Ni -1.39 -1.53 1.51; Ni -1.39 1.52 1.51; Ni -1.21 -1.73 -1.48; Ni -1.23 1.72 -1.48; Ni 1.57 1.51 -1.47; Ni 1.57 -1.51 -1.47; Ni 1.58 1.46 1.51; Ni 1.58 -1.46 1.51; Al 0.03 0.00 -2.82; Al 0.07 0.00 2.87; Al 0.12 2.91 0.06; Al 0.12 -2.92 0.07; Al 2.94 0.00 0.01; Al -2.71 -0.02 -1.36"}, "path": {"about": "Energies here are r²SCAN's with the quicker settings, over form A, which is the lowest with the final ones. These hops can be repeated without end, and each round advances the guest by 1.65 Å along [1 -1 -1] on average.", "forms": {"A": {"energy, eV": 0.0, "form": "The guest is on a site of Al, 0.16 Å from its centre. Empty or shared site: Ni (2.3 Å from the guest). An atom of Ni (4.7 Å from the guest) stands on a site of Al."}, "B": {"energy, eV": 0.05, "form": "The guest is on a site of Al, 0.24 Å from its centre. Empty or shared site: Ni (2.2 Å from the guest). An atom of Ni (2.7 Å from the guest) stands on a site of Al."}, "C": {"energy, eV": 0.69, "form": "The guest is on a site of Al, 0.09 Å from its centre. Empty site: Al (2.8 Å from the guest)."}, "D": {"energy, eV": 0.76, "form": "The guest is on a site of Al, 0.0 Å from its centre. Empty site: Al (4.0 Å from the guest)."}}, "hops": [{"from": "B", "to": "C", "in which": "an atom of Ni moves 2.54 Å", "top, eV": 1.36}, {"from": "C", "to": "D", "in which": "an atom of Al moves 2.81 Å", "top, eV": 2.24}, {"from": "D", "to": "C", "in which": "an atom of Al moves 2.81 Å", "top, eV": 2.24}, {"from": "C", "to": "C", "in which": "the guest moves 2.67 Å", "top, eV": 1.81}, {"from": "C", "to": "B", "in which": "an atom of Ni moves 2.54 Å", "top, eV": 1.36}]}, "notes_on_the_results": {"doubts": ["A host atom's hop limits the path, and atoms can take wrong sites well under its top. Cycles with two host atoms on wrong sites weren't tried, so the barrier is an upper bound."]}, "run_times": ["r²SCAN relaxation of the perfect supercell, in our DFT code (108 atoms): 32 s on 16 vCPUs (AMD EPYC).", "r²SCAN single points at the full cutoff, on the fine mesh with a search for lower electronic states, and on the coarse mesh, in our DFT code, 2 runs (107 to 108 atoms): 1,017 to 1,209 s each on 16 vCPUs (AMD EPYC).", "single points in PBEsol, RPBE, optB86b-vdW, in our DFT code, 2 runs (107 to 108 atoms): 93 to 97 s each on 8 vCPUs (AMD EPYC).", "relaxations of a reference crystal or molecule in each functional, in our DFT code, 8 runs (1 to 2 atoms): 6 to 23 s each on 8 vCPUs (AMD EPYC, Intel Xeon).", "a search for forms and paths with the learned potential PET-OMat-S 1.0, which only proposes structures (107 atoms): 655 s on 8 vCPUs (AMD EPYC).", "a stretch of the search for the lowest path, which is many r²SCAN relaxations and elastic bands, in our DFT code (107 atoms): 66 s on one H100.", "r²SCAN single points at the full cutoff, on the fine mesh with a search for lower electronic states, and on the coarse mesh, in our DFT code, 5 runs (107 to 108 atoms): 47 to 66 s each on one H100.", "single points in PBEsol, RPBE, optB86b-vdW, in our DFT code, 2 runs (107 to 108 atoms): 10 to 21 s each on one H100.", "a search for single sites' forms with the learned potential PET-OMat-S 1.0, which only proposes structures, 2 runs (107 to 108 atoms): 52 to 195 s each on 4 vCPUs (AMD EPYC).", "r²SCAN relaxations of one site, in our DFT code, 2 runs (107 to 108 atoms): 45 to 54 s each on 8 vCPUs (AMD EPYC, AMD EPYC 9755)."]}